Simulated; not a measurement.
{"material": "amorphous SiO₂/largely crystalline HfO₂ with an oxide layer of 50% Ce and 50% Sr", "family": "dipole layers between amorphous silica and largely crystalline hafnia", "design": {"dopant": "Sr", "codopant": "Ce", "share": 50}, "added_cations_1e14_per_cm2": {"Ce": 3.63, "Sr": 3.63}, "method": "Learned potentials made this structure. NEP89 quenched the two films, and PET-MAD relaxed them, and then, with every mass set to 25 u, melted the middle of the stack at 5000 K, held it at 3200 K for 4.5 ps, cooled it to 1400 K in 9 ps and then to 100 K, and relaxed it. r²SCAN at 500 eV (PAW, Γ point, dipole correction) then relaxed it for up to 12 steps, towards 0.12 eV/Å. Atoms tagged 0 stayed where the potentials put them, and those tagged 2 moved as one body. The undoped stacks' and crystalline oxides' values were calculated beforehand in the DFT code, with the same PAW files. A threshold shift is the vacuum step of a blank, which is the same stack with a layer of HfO₂, less this stack's.", "check_against_measurements": "This method missed its check: for six elements, differences between mean shifts were 0.32 V off, where 0.25 was allowed and predicting no change gives 0.44. That supports a large change's direction, and not its size. The other quantities are unchecked. No measured shift was compared for Ce. Measured with Sr alone, in other stacks: the most negative of five caps of unknown dose (Kirsch et al., Applied Physics Letters, 2008), whose shifts were 0.25 to 0.6 V in size (Sivasubramani et al., VLSI Symposium 2007).", "limits": "There is no silicon channel, gate metal or fixed charge, and the layer was put at the interface by hand. The potentials have no explicit long-range electrostatics. PET-MAD's energies favour large dipoles more than r²SCAN's do, so it probably exaggerates differences between layers. The slab's free faces can set its gap. The melt's height is fixed by an assumed volume for each oxide, which the added thickness mostly repeats.", "note": "This is one small glass. Its step scatters from glass to glass by 0.6 to 1.2 V, depending on the layer, so only the mean of many is a prediction. A state's shares are as the DFT code divides it among the atoms, and another division would give other shares.", "zero_of_the_shifts": "The blank only adds HfO₂ to HfO₂, which should shift nothing, yet its vacuum step lies 0.26 ± 0.05 V from that of the stack with no layer, for an unknown cause. So the zero of these shifts is unsure by about that much, and those from the blank were mostly more negative than the measured ones.", "threshold_shift_of_all_cells_V": {"mean": -0.709, "standard_error": 0.071, "cells": 123, "mean_from_the_stack_with_no_layer": -0.44}, "r2SCAN": {"vacuum_step_hafnia_less_silica_eV": -0.005, "slab_gap_eV": 1.026, "highest_filled_state_shares": {"Si": 0.0, "O": 0.95, "Hf": 0.05, "Sr": 0.0, "Ce": 0.01}, "lowest_empty_state_shares": {"Si": 0.0, "O": 0.04, "Hf": 0.0, "Sr": 0.0, "Ce": 0.96}, "threshold_shift_V": -0.957, "largest_force_left_eV_per_angstrom": 0.085, "dopants": {"Ce": {"effective_coordination_number": 3.93, "oxygen_bond_angstrom": 2.132, "share_of_its_oxygens_on_Si": 0.33, "share_of_its_oxygens_on_Hf": 0.61}, "Sr": {"effective_coordination_number": 5.38, "oxygen_bond_angstrom": 2.528, "share_of_its_oxygens_on_Si": 0.65, "share_of_its_oxygens_on_Hf": 0.35}}, "Si_O_Si_bridges": 41, "oxygens_on_one_Si": 14, "O_O_bonds": 0}, "structure_from_the_learned_potentials": {"cell_angstrom": [10.5, 10.5, 29.0], "elements": "Si O Si O O Si Si O Si O O O O Si O Si O O O O Si O Si O O Si Si Si O O O O Si O O Si O O O Si O O O Si O Si O O O O O O O Si Si O O O O O O O Si Si Si O Si O O Si O O Hf Hf Hf Hf Hf O O O Hf Hf O Hf Hf O O O O O O Hf O O O O O O Hf Hf O Hf O O O O O O Hf O O O Hf O Hf O Hf Hf O O O O O Hf O Hf O O O O O Hf Hf O Hf Hf O O O O O O O O O Sr Ce O Ce Ce O O Ce O Sr O O O Sr O Sr O O O", "tags": "11110010100100000000010111100001010100101010001010110011000111111111001122212222211122112112121211111212111212122212112122121212122112212111212211111111111111111111", "positions_angstrom": [[7.371, 4.851, 8.971], [5.083, 2.828, 11.841], [1.43, 1.653, 11.336], [10.102, 7.44, 15.181], [0.617, 8.298, 5.638], [5.634, 7.336, 8.319], [5.944, 4.183, 11.568], [6.863, 6.361, 8.768], [1.873, 3.702, 14.958], [8.092, 10.269, 7.714], [0.619, 5.64, 5.774], [4.791, 7.84, 9.618], [3.835, 1.949, 5.148], [0.667, 4.243, 6.604], [4.625, 6.351, 7.493], [8.202, 0.136, 6.12], [4.425, 3.103, 7.389], [7.179, 9.641, 5.308], [0.771, 4.534, 8.202], [8.822, 2.155, 8.348], [4.677, 1.736, 8.228], [6.567, 3.966, 10.057], [8.435, 2.931, 6.982], [2.387, 8.891, 9.578], [7.088, 4.301, 12.761], [7.178, 5.388, 14.03], [4.431, 1.416, 11.271], [1.352, 7.004, 6.234], [7.817, 1.752, 5.997], [5.42, 7.312, 5.146], [9.778, 3.491, 6.282], [10.392, 9.369, 10.216], [3.579, 0.453, 5.791], [0.903, 2.459, 18.035], [2.006, 3.444, 6.171], [3.218, 7.63, 10.202], [9.753, 10.49, 5.64], [1.272, 7.04, 7.867], [2.697, 6.091, 9.709], [5.799, 8.831, 5.713], [3.297, 7.6, 11.775], [2.869, 7.014, 5.685], [10.008, 0.007, 14.778], [7.788, 0.97, 8.763], [6.238, 1.427, 8.552], [0.658, 9.84, 6.136], [8.772, 5.216, 9.688], [2.009, 0.063, 5.581], [0.297, 6.513, 10.174], [0.725, 9.852, 7.745], [8.075, 0.17, 10.184], [1.005, 3.213, 11.424], [3.978, 0.544, 7.369], [3.627, 3.347, 5.994], [9.652, 0.581, 13.297], [1.359, 0.91, 9.874], [5.976, 8.555, 7.306], [4.214, 4.76, 5.395], [7.401, 4.099, 7.505], [0.462, 0.865, 12.394], [8.482, 4.687, 14.776], [4.054, 1.747, 9.707], [9.281, 6.379, 10.723], [1.225, 5.919, 8.996], [8.941, 9.445, 10.869], [5.132, 5.535, 11.685], [1.135, 9.889, 9.318], [9.371, 5.759, 12.189], [4.566, 9.791, 5.23], [4.319, 6.324, 5.89], [8.905, 9.787, 12.5], [2.119, 4.38, 16.386], [6.863, 4.431, 22.322], [9.45, 2.678, 23.42], [4.2, 9.68, 23.413], [5.447, 6.614, 16.474], [9.452, 9.677, 23.418], [8.303, 0.931, 23.846], [5.454, 6.179, 21.837], [2.732, 6.18, 22.033], [1.616, 4.431, 22.324], [5.288, 6.034, 19.758], [4.117, 0.976, 19.975], [10.434, 2.811, 19.792], [9.449, 6.176, 23.42], [5.494, 4.434, 23.797], [4.044, 5.864, 17.876], [4.046, 4.425, 19.939], [0.244, 7.933, 23.786], [3.699, 9.816, 18.179], [8.766, 1.921, 13.393], [1.616, 7.931, 22.317], [0.539, 2.684, 15.062], [8.302, 4.431, 23.848], [9.23, 6.666, 17.992], [0.243, 4.426, 23.794], [8.443, 7.852, 10.759], [6.478, 2.388, 17.984], [0.348, 1.103, 16.436], [2.619, 0.996, 18.486], [6.46, 9.697, 18.314], [6.865, 7.926, 22.318], [5.148, 0.102, 11.773], [2.729, 2.683, 22.036], [6.635, 0.986, 20.213], [0.999, 10.076, 17.924], [4.092, 7.814, 19.697], [0.205, 2.673, 21.838], [5.272, 2.723, 19.693], [7.984, 6.177, 22.026], [6.571, 7.896, 20.222], [5.451, 2.689, 21.837], [6.867, 0.931, 22.318], [2.729, 9.681, 22.025], [10.434, 9.706, 19.655], [5.492, 0.932, 23.785], [7.744, 0.784, 18.484], [5.088, 9.653, 19.755], [8.303, 7.924, 23.846], [1.287, 8.078, 20.007], [7.979, 2.682, 22.032], [3.053, 7.934, 23.844], [3.714, 2.69, 18.159], [4.2, 2.682, 23.423], [1.331, 6.1, 18.235], [1.614, 0.93, 22.319], [1.069, 4.836, 13.998], [3.053, 0.929, 23.844], [1.378, 0.888, 20.176], [0.202, 9.682, 21.833], [5.494, 7.931, 23.789], [7.799, 7.959, 18.537], [10.342, 6.291, 19.653], [3.052, 4.434, 23.854], [4.202, 6.181, 23.422], [2.642, 4.403, 18.413], [5.452, 9.676, 21.83], [6.492, 6.316, 18.165], [8.962, 9.623, 18.019], [6.521, 4.388, 20.233], [0.209, 6.176, 21.84], [9.446, 4.446, 19.513], [0.243, 0.926, 23.792], [7.976, 9.678, 22.036], [3.147, 3.244, 14.142], [10.289, 5.342, 16.385], [8.586, 8.472, 14.986], [5.98, 5.121, 15.143], [9.871, 3.821, 13.029], [7.092, 2.762, 15.857], [9.238, 8.032, 20.069], [8.797, 1.695, 16.855], [2.676, 7.945, 17.997], [7.199, 6.962, 13.69], [3.791, 0.975, 14.422], [2.309, 1.001, 16.293], [3.982, 7.87, 16.196], [1.447, 4.268, 20.138], [2.856, 5.023, 12.219], [7.073, 7.903, 16.345], [5.658, 8.073, 12.009], [6.064, 1.392, 15.1], [9.313, 1.066, 19.724], [2.917, 1.409, 11.95]]}, "structure_after_r2SCAN": {"cell_angstrom": [10.5, 10.5, 29.0], "elements": "Si O Si O O Si Si O Si O O O O Si O Si O O O O Si O Si O O Si Si Si O O O O Si O O Si O O O Si O O O Si O Si O O O O O O O Si Si O O O O O O O Si Si Si O Si O O Si O O Hf Hf Hf Hf Hf O O O Hf Hf O Hf Hf O O O O O O Hf O O O O O O Hf Hf O Hf O O O O O O Hf O O O Hf O Hf O Hf Hf O O O O O Hf O Hf O O O O O Hf Hf O Hf Hf O O O O O O O O O Sr Ce O Ce Ce O O Ce O Sr O O O Sr O Sr O O O", "tags": "11110010100100000000010111100001010100101010001010110011000111111111001122212222211122112112121211111212111212122212112122121212122112212111212211111111111111111111", "positions_angstrom": [[7.349, 4.845, 8.962], [4.988, 2.874, 11.81], [1.35, 1.58, 11.344], [10.454, 7.24, 15.035], [0.617, 8.298, 5.638], [5.634, 7.336, 8.319], [5.877, 4.201, 11.515], [6.863, 6.361, 8.768], [1.714, 3.671, 14.827], [8.092, 10.269, 7.714], [0.619, 5.64, 5.774], [4.797, 7.852, 9.611], [3.835, 1.949, 5.148], [0.667, 4.243, 6.604], [4.625, 6.351, 7.493], [8.202, 0.136, 6.12], [4.425, 3.103, 7.389], [7.179, 9.641, 5.308], [0.771, 4.534, 8.202], [8.822, 2.155, 8.348], [4.677, 1.736, 8.228], [6.515, 3.959, 10.018], [8.435, 2.931, 6.982], [2.395, 8.884, 9.556], [7.023, 4.287, 12.71], [7.104, 5.485, 13.887], [4.371, 1.445, 11.251], [1.352, 7.004, 6.234], [7.817, 1.752, 5.997], [5.42, 7.312, 5.146], [9.778, 3.491, 6.282], [10.381, 9.298, 10.168], [3.579, 0.453, 5.791], [0.564, 2.604, 17.766], [2.006, 3.444, 6.171], [3.232, 7.643, 10.208], [9.753, 10.49, 5.64], [1.272, 7.04, 7.867], [2.696, 6.104, 9.716], [5.799, 8.831, 5.713], [3.302, 7.643, 11.778], [2.869, 7.014, 5.685], [9.823, -0.051, 14.706], [7.788, 0.97, 8.763], [6.238, 1.427, 8.552], [0.658, 9.84, 6.136], [8.763, 5.168, 9.661], [2.009, 0.063, 5.581], [0.282, 6.477, 10.17], [0.725, 9.852, 7.745], [8.078, 0.155, 10.159], [0.852, 3.112, 11.404], [3.978, 0.544, 7.369], [3.627, 3.347, 5.994], [9.556, 0.485, 13.193], [1.311, 0.877, 9.863], [5.976, 8.555, 7.306], [4.214, 4.76, 5.395], [7.401, 4.099, 7.505], [0.464, 0.704, 12.405], [8.339, 4.771, 14.712], [4.021, 1.772, 9.683], [9.246, 6.362, 10.675], [1.228, 5.918, 8.998], [8.923, 9.388, 10.796], [5.11, 5.574, 11.632], [1.127, 9.859, 9.312], [9.271, 5.774, 12.147], [4.566, 9.791, 5.23], [4.319, 6.324, 5.89], [8.854, 9.691, 12.409], [1.894, 4.453, 16.213], [6.628, 4.707, 22.014], [9.215, 2.954, 23.113], [3.965, 9.956, 23.105], [5.307, 6.889, 16.154], [9.217, 9.954, 23.11], [8.068, 1.208, 23.538], [5.219, 6.455, 21.53], [2.497, 6.456, 21.725], [1.381, 4.707, 22.016], [5.125, 6.318, 19.452], [3.882, 1.227, 19.7], [10.195, 3.1, 19.5], [9.214, 6.453, 23.112], [5.259, 4.71, 23.489], [3.899, 6.141, 17.549], [3.854, 4.737, 19.688], [0.008, 8.209, 23.479], [3.516, 10.104, 17.854], [8.696, 1.845, 13.167], [1.381, 8.208, 22.009], [0.304, 2.738, 14.886], [8.067, 4.707, 23.54], [9.108, 7.157, 17.443], [0.008, 4.702, 23.486], [8.401, 7.82, 10.625], [6.21, 2.653, 17.664], [0.018, 1.169, 16.299], [2.398, 1.258, 18.216], [6.27, 9.985, 18.017], [6.63, 8.202, 22.01], [5.11, 0.136, 11.72], [2.494, 2.959, 21.729], [6.394, 1.278, 19.898], [0.827, 10.211, 17.7], [3.864, 8.085, 19.343], [-0.03, 2.949, 21.53], [5.041, 2.991, 19.412], [7.749, 6.453, 21.719], [6.338, 8.185, 19.903], [5.216, 2.965, 21.529], [6.632, 1.207, 22.011], [2.494, 9.958, 21.717], [10.206, 9.995, 19.398], [5.257, 1.208, 23.478], [7.514, 1.093, 18.187], [4.864, 9.926, 19.451], [8.068, 8.2, 23.538], [1.038, 8.326, 19.722], [7.744, 2.959, 21.724], [2.818, 8.211, 23.536], [3.463, 2.965, 17.938], [3.965, 2.958, 23.115], [1.164, 6.376, 17.956], [1.379, 1.207, 22.011], [0.981, 4.788, 13.795], [2.818, 1.205, 23.536], [1.129, 1.155, 19.882], [-0.033, 9.958, 21.525], [5.259, 8.207, 23.482], [7.549, 8.294, 18.203], [10.165, 6.649, 19.325], [2.817, 4.71, 23.546], [3.966, 6.458, 23.115], [2.498, 4.734, 18.174], [5.217, 9.953, 21.522], [6.356, 6.61, 17.861], [8.798, 9.986, 17.678], [6.33, 4.656, 19.902], [-0.026, 6.452, 21.532], [9.32, 4.784, 18.941], [0.008, 1.202, 23.484], [7.741, 9.954, 21.728], [3.018, 3.174, 14.083], [10.018, 5.095, 16.446], [8.876, 8.187, 15.16], [5.813, 5.298, 14.916], [9.762, 3.806, 12.946], [6.739, 2.869, 15.516], [8.988, 8.295, 19.708], [8.528, 2.008, 16.538], [2.478, 8.224, 17.638], [7.239, 7.039, 13.569], [3.537, 0.797, 14.357], [2.006, 1.186, 16.091], [3.838, 8.126, 15.817], [1.228, 4.507, 19.837], [2.834, 5.063, 12.217], [6.891, 8.21, 16.047], [5.67, 8.22, 12.031], [5.799, 1.355, 14.935], [9.062, 1.358, 19.451], [2.86, 1.393, 11.916]]}, "run_times": ["melt and quench of 2 cells with the learned potential PET-MAD, 64 runs (164 atoms): 2,319 to 6,924 s each on 4 vCPUs (AMD EPYC, Intel Xeon).", "r²SCAN relaxation, 128 runs (164 atoms): 512 to 8,379 s each on 16 vCPUs (AMD EPYC, Intel Xeon).", "HSE06 single point, 4 runs (164 atoms): 915 to 1,430 s each on 16 vCPUs (Intel Xeon)."]}